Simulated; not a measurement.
{"material": "I4/mmm XeF₂(101) on R-3m CuCrO₂(1-102)", "family": "junctions of semiconductors and insulators", "design": {"substrate": "CuCrO2", "film": "XeF2", "fit": 1}, "method": "One abrupt interface between two stoichiometric slabs in vacuum, at 0 K, with the film strained to the substrate. Indices are on the axes of each space group's standard setting. Each crystal was relaxed beforehand in r²SCAN+rVV10 in VASP. The learned potential PET-MAD ranked its faces and endings, and with D3 chose the arrangement, and but for magnetic metals and some other magnets set the film's thinning and inner displacements and each slab's far face, which DFT holds as they are. r²SCAN+rVV10 in our DFT code (PAW, 480 eV, dipole correction) relaxed up to 6 Å on each side of the interface, and the same atoms of each slab alone, for up to three pairs of endings. The values are those of the pair with the highest work of separation less the cost of its two cuts, which is the potential's less what the bare slabs gain in DFT. Band edges are those of the unstrained bulk crystals in HSE06, plus any spin–orbit shift from r²SCAN in VASP, lined up by the atoms' potentials in each slab's middle, and followed to the interface along any field there.", "check_against_measurements": {"summary": "The valence offsets were compared with published measurements on 103 pairs, whatever face was measured, and the conduction offsets on 40, many of them derived from measured gaps. They were 0.91 and 0.93 eV off (root mean square). Half of the valence offsets were within 0.38 eV, but 19 missed by over 1 eV, and the worst by 3.9 eV. Sorted afterwards, those with a face that is said to be made neutral by a partly filled plane, or with a warning of a field, did no better than predicting no change, and those with a gap of over 6 eV were about 1.2 eV off. The work and the dipole are unchecked. About a fifth of the library was added after this comparison: most of its magnets, ordered alloys and semimetals, every crystal of over 24 atoms, and those with Pr, Nd or a noble gas.", "properties": {"valence offset": {"bar": "missed, with a mean error in a change of 0.92 eV, against a bar of 0.35 and 1.76 for predicting no change", "least_change_taken_as_resolved": "0.95 eV"}, "conduction offset": {"bar": "missed, with a mean error in a change of 0.70 eV, against a bar of 0.35 and 1.42 for predicting no change", "least_change_taken_as_resolved": "0.95 eV"}}}, "known_limit": "Our DFT code often warns that a k-mesh, which is shifted off Γ, lacks the crystal's symmetry. For 107 bulk crystals with that warning, the HSE06 gaps were within 0.1 eV of VASP's. Its effect on the slabs is untested.", "warnings": ["HSE06 can miss a magnet's gap by over 1 eV. It makes those of iron(III)'s and chromium(III)'s oxides too wide, and those of manganese(II)'s compounds too narrow.", "Nothing tests how far the two crystals would react in time, or whether this interface could be grown. Other faces, endings or oxygen contents can give very different values."], "caution": "Some of these results are doubtful; see the notes after them.", "substrate": {"formula": "CuCrO2", "space_group": "R-3m", "lattice_lengths_A": [2.933, 2.933, 17.195], "face": "(1-102)", "cells_in_the_ending": 1, "outer_planes_before_relaxing": "O, CuCr at 0.5 Å, O at 1.0 Å, O at 2.4 Å", "on_the_relaxed_bare_face": "each element's outermost atom lies at a depth of 0.0 Å for O, 0.5 Å for Cr and 0.5 Å for Cu", "space_group_note": "The group is that without the spins. The cell was relaxed in a magnetic order of lower symmetry.", "hse06_gap_eV": 3.26, "r2scan_rvv10_gap_without_spin_orbit_coupling_eV": 1.89, "spin_orbit_coupling_included": false, "bare_ionisation_energy_eV": 5.76, "bare_electron_affinity_eV": 2.5}, "film": {"formula": "XeF2", "space_group": "I4/mmm", "lattice_lengths_A": [4.113, 4.113, 7.028], "face": "(101)", "cells_in_the_ending": 1, "outer_planes_before_relaxing": "F, Xe at 1.0 Å, F at 2.0 Å", "on_the_relaxed_bare_face": "each element's outermost atom lies at a depth of 0.0 Å for F and 1.0 Å for Xe", "note": "The lattice lengths are the unstrained crystal's, and the bare levels the strained film's.", "hse06_gap_eV": 3.88, "r2scan_rvv10_gap_without_spin_orbit_coupling_eV": 2.94, "spin_orbit_coupling_included": true, "bare_ionisation_energy_eV": 8.34, "bare_electron_affinity_eV": 4.46}, "fit": "4 cells of XeF₂(101) on 4 of CuCrO₂(1-102), with [10-1] along [13-41], in 70.8 Å² and 200 atoms; the film is strained by +3.4% and +2.3% in the plane and −3.9% along its normal", "values": {"valence_offset_eV": -0.62, "conduction_offset_eV": -0.01, "work_of_separation_J_per_m2": 1.63, "shortest_distance_across_A": 1.77, "interface_dipole_eV": 1.96, "alignment": "between types I and II, as the two conduction edges are nearly level"}, "standard_errors": {}, "definitions": {"valence_offset_eV": "The film's valence edge less the substrate's.", "conduction_offset_eV": "The film's conduction edge less the substrate's.", "work_of_separation_J_per_m2": "The energy to part the interface into two relaxed slabs, with the film still strained.", "shortest_distance_across_A": "The shortest distance between an atom of the substrate and one of the film.", "interface_dipole_eV": "How far joining raises the film's levels against the substrate's, from where a common vacuum level puts them."}, "search": ["the learned potential PET-MAD, with D3's dispersion, relaxed 32 placings, and has a work of separation of 1.21 J/m² for this one", "CuCrO₂ ends, before relaxing and in one cell of its face, in O, CuCr at 0.5 Å, O at 1.0 Å, O at 2.4 Å", "XeF₂ ends, before relaxing and in one cell of its face, in F, Xe at 1.0 Å, F at 2.0 Å", "the potential has no spin, and was given Ga in place of Cr"], "other_endings": [], "bonding": "shortest distance across 1.77 Å (F–Cr, the film's atom first); contacts within 1.17 times their covalent radii and 0.7 Å of both atoms' shortest: F–Cr 4.2 per nm² at 1.77–1.79 Å, Xe–Cr 1.4 per nm² at 3.04 Å", "magnetism": ["bulk CuCrO₂ is antiferromagnetic, with 2.8 µB on Cr, which came lowest from 4 collinear starts in VASP's r²SCAN before it was relaxed, though another nearly ties with it; longer and non-collinear orders weren't tried, and the real crystal's may differ", "in our DFT code's spheres, which differ from VASP's, its magnetic atoms nearest the interface have 1.9 to 2.2 µB on Cr, against 2.4 µB on Cr at the bare face; inside the slab they have 2.4 µB on Cr", "CuCrO₂'s cells are counted as magnetic ones, and its slab's moments needn't cancel", "CuCrO₂'s edges leave out spin–orbit coupling", "with spins started as in the bulk, the joined cell has −3.8 µB, and its parts 0.0"], "moments_of_the_structures_atoms_bohr_magnetons": [-0.0, 0.02, -2.32, -0.01, 0.01, 2.39, -0.01, 0.0, -0.0, 0.02, -2.4, -0.0, 0.0, 2.4, -0.02, 0.0, -0.0, 0.01, -2.4, -0.0, 0.0, 2.38, -0.02, 0.0, -0.0, -0.02, -2.39, -0.01, -0.01, 1.92, -0.14, -0.18, -0.0, 0.02, -2.32, -0.01, 0.01, 2.39, -0.01, 0.0, -0.0, 0.02, -2.4, -0.0, 0.0, 2.4, -0.02, 0.0, -0.0, 0.01, -2.4, -0.0, 0.0, 2.38, -0.02, 0.0, -0.01, -0.03, -2.38, -0.02, -0.01, 1.91, -0.14, -0.18, -0.0, 0.02, -2.32, -0.01, 0.01, 2.39, -0.01, 0.0, -0.0, 0.02, -2.4, -0.0, 0.0, 2.4, -0.02, 0.0, -0.0, 0.02, -2.4, -0.0, 0.0, 2.39, -0.02, 0.0, -0.01, -0.02, -2.39, -0.01, -0.01, 1.91, -0.14, -0.05, -0.0, 0.02, -2.32, -0.01, 0.01, 2.39, -0.01, 0.0, -0.0, 0.02, -2.4, -0.0, 0.0, 2.4, -0.02, 0.0, -0.0, 0.01, -2.4, -0.0, 0.0, 2.39, -0.02, 0.0, -0.01, -0.02, -2.38, -0.01, -0.02, 2.24, -0.22, -0.03, -0.0, 0.0, 0.0, -0.0, -0.0, 0.0, 0.0, 0.0, -0.0, -0.0, 0.0, -0.0, -0.0, -0.0, 0.0, -0.49, -0.0, -0.01, 0.0, -0.0, -0.0, 0.0, -0.0, -0.0, -0.0, -0.0, -0.0, -0.0, -0.0, -0.0, -0.0, -0.0, -0.0, -0.0, 0.0, 0.01, -0.0, 0.0, 0.0, -0.0, -0.0, 0.0, 0.0, -0.0, -0.0, -0.0, -0.0, -0.0, -0.0, -0.0, -0.0, -0.0, -0.23, 0.04, 0.0, -0.0, 0.0, 0.0, 0.0, 0.0, -0.0, -0.0, 0.0, 0.0, -0.0, -0.0, -0.0, -0.0, -0.0, 0.0, -0.01, 0.04], "structure": {"cell_A": [[5.938, 5.962, 0.0], [-5.938, 5.962, 0.0], [0.0, 0.0, 53.76]], "symbols": "O Cu Cr O O Cr Cu O O Cu Cr O O Cr Cu O O Cu Cr O O Cr Cu O O Cu Cr O O Cr Cu O O Cu Cr O O Cr Cu O O Cu Cr O O Cr Cu O O Cu Cr O O Cr Cu O O Cu Cr O O Cr Cu O O Cu Cr O O Cr Cu O O Cu Cr O O Cr Cu O O Cu Cr O O Cr Cu O O Cu Cr O O Cr Cu O O Cu Cr O O Cr Cu O O Cu Cr O O Cr Cu O O Cu Cr O O Cr Cu O O Cu Cr O O Cr Cu O F Xe F F Xe F F Xe F F Xe F F Xe F F Xe F F Xe F F Xe F F Xe F F Xe F F Xe F F Xe F F Xe F F Xe F F Xe F F Xe F F Xe F F Xe F F Xe F F Xe F F Xe F F Xe F F Xe F F Xe F", "substrate_atoms": 128, "positions_from_the_learned_potential_A": [[2.97, 3.9, 7.05], [2.97, 5.67, 7.62], [-1.48, 8.86, 7.64], [-2.97, 7.5, 8.02], [-1.48, 9.12, 9.56], [-2.97, 7.89, 10.0], [4.46, 4.93, 10.05], [-1.49, 6.7, 10.53], [-2.97, 8.38, 11.95], [2.97, 4.18, 12.46], [-1.48, 7.16, 12.46], [2.97, 5.95, 12.97], [-1.48, 7.68, 14.38], [-2.97, 6.46, 14.89], [-1.48, 9.45, 14.89], [4.45, 5.25, 15.41], [-2.97, 6.98, 16.81], [-2.97, 8.75, 17.32], [4.45, 5.77, 17.32], [2.97, 4.55, 17.84], [-1.48, 6.29, 19.24], [2.97, 5.07, 19.76], [-1.48, 8.05, 19.76], [-1.48, 9.82, 20.24], [2.97, 5.52, 21.65], [-2.96, 7.29, 22.22], [-1.48, 10.26, 22.26], [2.96, 3.1, 22.66], [4.46, 4.79, 24.1], [2.98, 3.45, 24.75], [-1.48, 6.59, 24.5], [-1.44, 8.31, 25.02], [0.0, 3.9, 7.05], [0.0, 5.67, 7.62], [1.49, 2.9, 7.64], [-0.0, 1.53, 8.02], [1.49, 3.15, 9.56], [-0.0, 1.93, 10.0], [1.49, 4.93, 10.05], [-4.45, 6.7, 10.53], [0.0, 2.41, 11.95], [-0.0, 4.18, 12.46], [-4.45, 7.16, 12.46], [-0.0, 5.95, 12.97], [1.48, 1.72, 14.38], [0.0, 0.5, 14.89], [1.48, 3.48, 14.89], [1.48, 5.25, 15.41], [0.0, 1.02, 16.81], [-0.0, 2.79, 17.32], [1.48, 5.77, 17.32], [-0.0, 4.55, 17.84], [-4.45, 6.29, 19.24], [0.0, 5.07, 19.76], [1.48, 2.09, 19.76], [1.48, 3.86, 20.24], [-0.0, 5.55, 21.64], [-0.01, 1.33, 22.2], [1.48, 4.29, 22.23], [-0.02, 3.11, 22.63], [1.41, 4.8, 24.08], [0.01, 3.51, 24.7], [-4.44, 6.55, 24.52], [1.45, 2.33, 25.0], [0.0, 9.87, 7.05], [0.0, 11.63, 7.62], [1.49, 8.86, 7.64], [-0.0, 7.5, 8.02], [1.49, 9.12, 9.56], [-0.0, 7.89, 10.0], [-4.45, 4.93, 10.05], [1.48, 6.7, 10.53], [-0.0, 8.38, 11.95], [0.0, 10.14, 12.46], [1.48, 7.16, 12.46], [0.0, 11.91, 12.97], [1.48, 7.68, 14.38], [0.0, 6.46, 14.89], [1.48, 9.45, 14.89], [-4.45, 5.25, 15.41], [0.0, 6.98, 16.81], [0.0, 8.75, 17.32], [-4.45, 5.77, 17.32], [-0.0, 10.51, 17.84], [1.48, 6.29, 19.24], [-0.0, 11.03, 19.76], [1.48, 8.05, 19.76], [1.49, 9.82, 20.23], [0.0, 11.5, 21.65], [0.0, 7.3, 22.22], [1.47, 10.27, 22.21], [0.02, 9.08, 22.65], [-4.37, 4.76, 24.08], [0.02, 9.51, 24.83], [1.48, 6.59, 24.46], [1.51, 8.31, 25.06], [-2.97, 3.9, 7.05], [-2.97, 5.67, 7.62], [-1.48, 2.9, 7.64], [2.97, 7.5, 8.02], [-1.48, 3.15, 9.56], [2.97, 7.89, 10.0], [-1.48, 4.93, 10.05], [4.45, 6.7, 10.53], [2.97, 8.38, 11.95], [-2.97, 4.18, 12.46], [4.45, 7.16, 12.46], [-2.97, 5.95, 12.97], [-1.48, 1.72, 14.38], [2.97, 6.46, 14.89], [-1.48, 3.48, 14.89], [-1.48, 5.25, 15.41], [2.97, 6.98, 16.81], [2.97, 8.75, 17.32], [-1.48, 5.77, 17.32], [-2.97, 4.55, 17.84], [4.45, 6.29, 19.24], [-2.97, 5.07, 19.76], [-1.48, 2.09, 19.76], [-1.48, 3.86, 20.23], [-2.96, 5.53, 21.64], [2.99, 7.27, 22.17], [-1.47, 4.33, 22.21], [-2.95, 3.09, 22.59], [-1.5, 4.77, 24.13], [-2.97, 3.4, 24.54], [4.43, 6.55, 24.71], [-1.49, 2.41, 25.08], [4.83, 6.4, 46.71], [3.61, 5.16, 45.68], [2.37, 3.91, 44.66], [2.04, 6.54, 43.17], [-0.67, 0.83, 42.12], [4.04, 5.56, 41.1], [3.61, 8.18, 39.56], [2.36, 6.89, 38.62], [1.1, 5.59, 37.69], [3.64, 5.23, 36.14], [-2.07, 2.45, 35.2], [2.62, 7.11, 34.27], [-0.78, 0.79, 32.73], [3.9, 5.55, 31.7], [2.65, 4.35, 30.64], [1.99, 6.79, 29.17], [-1.65, 8.64, 28.29], [4.26, 6.33, 26.93], [0.38, 4.9, 46.71], [-0.84, 3.67, 45.68], [-2.08, 2.42, 44.66], [-2.41, 5.05, 43.17], [0.82, 5.3, 42.12], [-0.41, 4.07, 41.1], [-0.84, 6.69, 39.56], [-2.1, 5.4, 38.62], [-3.35, 4.1, 37.69], [-0.81, 3.74, 36.14], [-0.58, 6.92, 35.2], [-1.83, 5.62, 34.27], [0.7, 5.26, 32.73], [-0.49, 3.98, 31.73], [-1.64, 2.64, 30.73], [-2.72, 7.2, 27.32], [-0.26, 1.32, 28.03], [-0.1, 4.38, 26.56], [1.87, 9.38, 46.71], [0.64, 8.14, 45.68], [-0.6, 6.89, 44.66], [-0.92, 9.52, 43.17], [-3.64, 3.81, 42.12], [1.07, 8.54, 41.1], [0.64, 11.17, 39.56], [-0.61, 9.87, 38.62], [-1.86, 8.57, 37.69], [0.67, 8.21, 36.14], [-5.04, 5.43, 35.2], [-0.35, 10.09, 34.27], [-3.75, 3.77, 32.73], [0.94, 8.47, 31.74], [-0.29, 7.19, 30.73], [-0.58, 10.05, 29.27], [0.98, 5.62, 27.95], [0.18, 10.46, 26.36], [-2.59, 7.89, 46.71], [-3.81, 6.65, 45.68], [-5.05, 5.4, 44.66], [0.56, 2.07, 43.17], [-2.15, 8.29, 42.12], [-3.38, 7.05, 41.1], [2.12, 3.71, 39.56], [0.87, 2.42, 38.62], [-0.38, 1.12, 37.69], [-3.78, 6.72, 36.14], [2.39, 3.94, 35.2], [1.13, 2.64, 34.27], [-2.27, 8.24, 32.73], [-3.57, 7.03, 31.74], [-4.85, 5.82, 30.74], [1.07, 2.43, 29.09], [-3.13, 4.2, 28.33], [2.82, 4.35, 26.3]], "relaxed_positions_A": [[2.97, 3.9, 7.05], [2.97, 5.67, 7.62], [-1.48, 8.86, 7.64], [-2.97, 7.5, 8.02], [-1.48, 9.12, 9.56], [-2.97, 7.89, 10.0], [4.46, 4.93, 10.05], [-1.49, 6.7, 10.53], [-2.97, 8.38, 11.95], [2.97, 4.18, 12.46], [-1.48, 7.16, 12.46], [2.97, 5.95, 12.97], [-1.48, 7.68, 14.38], [-2.97, 6.46, 14.89], [-1.48, 9.45, 14.89], [4.45, 5.25, 15.41], [-2.97, 6.98, 16.81], [-2.97, 8.75, 17.32], [4.45, 5.77, 17.32], [2.97, 4.55, 17.84], [-1.48, 6.29, 19.24], [2.97, 5.07, 19.76], [-1.48, 8.05, 19.76], [-1.48, 9.82, 20.25], [2.96, 5.56, 21.67], [-2.98, 7.33, 22.14], [-1.5, 10.3, 22.18], [2.95, 3.13, 22.65], [4.42, 4.79, 24.1], [2.94, 3.53, 24.63], [-1.49, 6.59, 24.48], [-1.49, 8.36, 24.87], [0.0, 3.9, 7.05], [0.0, 5.67, 7.62], [1.49, 2.9, 7.64], [-0.0, 1.53, 8.02], [1.49, 3.15, 9.56], [-0.0, 1.93, 10.0], [1.49, 4.93, 10.05], [-4.45, 6.7, 10.53], [0.0, 2.41, 11.95], [0.0, 4.18, 12.46], [-4.45, 7.16, 12.46], [0.0, 5.95, 12.97], [1.48, 1.72, 14.38], [0.0, 0.5, 14.89], [1.48, 3.48, 14.89], [1.48, 5.25, 15.41], [0.0, 1.02, 16.81], [0.0, 2.79, 17.32], [1.48, 5.77, 17.32], [0.0, 4.55, 17.84], [-4.45, 6.29, 19.24], [0.0, 5.07, 19.76], [1.48, 2.09, 19.76], [1.48, 3.86, 20.24], [-0.01, 5.57, 21.67], [-0.05, 1.37, 22.17], [1.47, 4.34, 22.17], [-0.03, 3.14, 22.67], [1.48, 4.8, 24.08], [-0.01, 3.54, 24.65], [-4.5, 6.59, 24.46], [1.43, 2.39, 24.85], [0.0, 9.87, 7.05], [0.0, 11.63, 7.62], [1.49, 8.86, 7.64], [-0.0, 7.5, 8.02], [1.49, 9.12, 9.56], [-0.0, 7.89, 10.0], [-4.45, 4.93, 10.05], [1.48, 6.7, 10.53], [0.0, 8.38, 11.95], [0.0, 10.14, 12.46], [1.48, 7.16, 12.46], [0.0, 11.91, 12.97], [1.48, 7.68, 14.38], [0.0, 6.46, 14.89], [1.48, 9.45, 14.89], [-4.45, 5.25, 15.41], [0.0, 6.98, 16.81], [0.0, 8.75, 17.32], [-4.45, 5.77, 17.32], [0.0, 10.51, 17.84], [1.48, 6.29, 19.24], [0.0, 11.03, 19.76], [1.48, 8.05, 19.76], [1.48, 9.82, 20.26], [-0.02, 11.53, 21.67], [0.01, 7.34, 22.17], [1.46, 10.31, 22.19], [-0.01, 9.1, 22.68], [-4.49, 4.79, 24.12], [-0.04, 9.5, 24.67], [1.49, 6.6, 24.45], [1.46, 8.33, 24.94], [-2.97, 3.9, 7.05], [-2.97, 5.67, 7.62], [-1.48, 2.9, 7.64], [2.97, 7.5, 8.02], [-1.48, 3.15, 9.56], [2.97, 7.89, 10.0], [-1.48, 4.93, 10.05], [4.45, 6.7, 10.53], [2.97, 8.38, 11.95], [-2.97, 4.18, 12.46], [4.45, 7.16, 12.46], [-2.97, 5.95, 12.97], [-1.48, 1.72, 14.38], [2.97, 6.46, 14.89], [-1.48, 3.48, 14.89], [-1.48, 5.25, 15.41], [2.97, 6.98, 16.81], [2.97, 8.75, 17.32], [-1.48, 5.77, 17.32], [-2.97, 4.55, 17.84], [4.45, 6.29, 19.24], [-2.97, 5.07, 19.76], [-1.48, 2.09, 19.76], [-1.49, 3.86, 20.26], [-2.98, 5.56, 21.67], [2.96, 7.32, 22.19], [-1.5, 4.35, 22.18], [-2.98, 3.14, 22.68], [-1.5, 4.8, 24.11], [-2.99, 3.49, 24.58], [4.39, 6.58, 24.57], [-1.51, 2.39, 24.95], [4.94, 6.45, 46.75], [3.72, 5.21, 45.72], [2.48, 3.96, 44.7], [2.15, 6.59, 43.21], [-0.56, 0.88, 42.17], [4.15, 5.61, 41.14], [3.72, 8.23, 39.6], [2.47, 6.94, 38.66], [1.21, 5.64, 37.73], [3.75, 5.28, 36.19], [-1.96, 2.5, 35.25], [2.73, 7.16, 34.32], [-0.68, 0.84, 32.78], [4.04, 5.57, 31.76], [2.81, 4.33, 30.76], [2.66, 7.23, 29.44], [-1.75, 8.56, 28.31], [4.32, 6.34, 26.82], [0.49, 4.96, 46.75], [-0.74, 3.72, 45.72], [-1.97, 2.47, 44.7], [-2.3, 5.1, 43.21], [0.93, 5.36, 42.17], [-0.3, 4.12, 41.14], [-0.74, 6.74, 39.6], [-1.99, 5.45, 38.66], [-3.24, 4.15, 37.73], [-0.71, 3.79, 36.19], [-0.47, 6.97, 35.25], [-1.73, 5.67, 34.32], [0.81, 5.31, 32.78], [-0.38, 4.07, 31.73], [-1.56, 2.86, 30.66], [-2.89, 7.29, 27.18], [-0.26, 1.29, 28.04], [-0.11, 4.22, 26.3], [1.97, 9.43, 46.75], [0.75, 8.19, 45.72], [-0.49, 6.94, 44.7], [-0.82, 9.57, 43.21], [-3.53, 3.86, 42.17], [1.18, 8.59, 41.14], [0.75, 11.22, 39.6], [-0.5, 9.92, 38.66], [-1.76, 8.62, 37.73], [0.78, 8.27, 36.19], [-4.93, 5.48, 35.25], [-0.24, 10.14, 34.32], [-3.65, 3.82, 32.78], [1.05, 8.54, 31.79], [-0.2, 7.28, 30.82], [-0.58, 9.8, 29.35], [1.24, 5.91, 28.2], [0.02, 10.19, 26.31], [-2.48, 7.94, 46.75], [-3.7, 6.7, 45.72], [-4.94, 5.45, 44.7], [0.67, 2.12, 43.21], [-2.04, 8.34, 42.17], [-3.27, 7.1, 41.14], [2.23, 3.76, 39.6], [0.98, 2.47, 38.66], [-0.27, 1.17, 37.73], [-3.68, 6.77, 36.19], [2.5, 3.99, 35.25], [1.24, 2.69, 34.32], [-2.16, 8.3, 32.78], [-3.4, 7.05, 31.78], [-4.61, 5.81, 30.76], [1.05, 2.26, 29.21], [-3.08, 4.1, 27.56], [2.85, 4.21, 26.26]], "largest_force_eV_per_A": 0.169}, "notes_on_the_results": {"warnings": ["The slab of CuCrO₂ carries a field, by which its levels are put 0.22 eV higher at the interface than in its middle. The values are less sure for that.", "The joined cell has next to no gap in r²SCAN, so the offsets depend on how the states there are filled.", "The joined cell has rearranged, moving an atom of F in XeF₂ by 3.2 Å, and another search could end elsewhere.", "The crystals have begun to react or mix, and the values include that. These atoms have lost at least half of their shortest bonds to their own crystal, and are bonded to the other: 3 F of XeF₂ (from Xe to Cr) and 1 Xe of XeF₂ (from F to Cr).", "XeF₂ relaxed to a volume 9% under that of the measured structure from which it started."]}, "run_times": ["structure search with the learned potential PET-MAD and D3 (200 atoms): 498 s on 16 vCPUs (AMD EPYC).", "r²SCAN+rVV10 potentials and edges of a bulk crystal in our DFT code, 2 runs (3 to 8 atoms): 5 to 12 s each on 16 vCPUs (AMD EPYC).", "HSE06 band edges of a bulk crystal in our DFT code, 2 runs (3 to 8 atoms): 7 to 13 s each on 16 vCPUs (AMD EPYC).", "r²SCAN+rVV10 relaxation of a slab in our DFT code, 4 runs (72 to 200 atoms): 87 to 2,845 s each on 16 vCPUs (AMD EPYC).", "r²SCAN+rVV10 single point of a slab in our DFT code (200 atoms): 505 s on 60 vCPUs (AMD EPYC).", "r²SCAN+rVV10 single point of a slab in our DFT code, 2 runs (72 to 128 atoms): 50 to 373 s each on 16 vCPUs (AMD EPYC)."]}